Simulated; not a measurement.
{"film": "amorphous In–Ga–Zn oxide (In:Ga:Zn = 5:1:6)", "defect": "an oxygen vacancy", "series": "Oxygen vacancies in amorphous In–Ga–Zn oxide (In:Ga:Zn = 5:1:6), from site to site", "method": "Plane-wave PAW DFT in our DFT code, at the one k-point (¼, ¼, ¼) and at the film's own fixed lattice. r²SCAN found the structures, with the middle of a smooth cutoff at 330 eV in the searches and then at 540 eV. HSE06, DD-PBE0 and HISS are single points at those structures, at 510 eV. DD-PBE0 has 1/ε∞ = 0.256 of exact exchange, by the film's calculated ε∞, and HISS is a double range-separated hybrid. An even number of electrons was relaxed without spin, and then tested for a lower magnetic state in r²SCAN, but in the hybrids only at saddles with a narrow gap. \"HSE06, relaxed\" is no single point, but has each structure converged again in HSE06. At each charge DFT relaxed starting structures about the site, and for a full shell that stayed there a learned potential proposed more. The lowest form at the site was taken, which needn't be the lowest in the cell. Where hops were searched, it then settled, step by step, into any lower minimum that it reaches with its electrons kept, either over less than 0.2 eV or, if that minimum is no hop away, by a way no higher than its lowest hop. Values are for the settled form unless they say otherwise. A vacancy lies at that O site of the perfect film which is left over when all O are matched to those by the least movement, so it can move while trapped electrons stay on some of the same metals. An ionised one often settles at another site, and its main level then includes that move. Annealing, which wasn't done, would let an ionised one find lower sites and the glass close up further about it, and so raise its levels. A formation energy has the Fermi level at the conduction edge, counts O from ½O₂ and H from ½H₂ at rest, and has Kumagai and Oba's correction for a charge's images. A level (q/q′) is the Fermi level at which those charges tie. Levels are counted from the same method's conduction edge in the perfect cell, with its atoms at rest, so a negative one is in the gap and a positive one in the band. That edge is at Γ, from a 2×2×2 mesh. Electrons that spread over more than a quarter of the atoms are the band's, and give no value. Atoms' shares and charges, lengths and harmonic wavenumbers are r²SCAN's. A free energy adds the ideal gas and three modes for each atom that comes or goes, and no other change in the film's vibrations or edges. To see whether the glass itself had relaxed, each full shell's form was undone, with any missing O put back in the best of up to 25 holes. A form one hop away wasn't, and may include such a gain. It's the end of one of the lowest few hops, and others may end lower. In, Ga and Zn count as bonded to O within 2.65, 2.35 and 2.5 Å, and to H within 2.45, 2.2 and 2.25. A bond to O is broken or made if it passes that by 0.15 Å on both sides. Coordinates are in Å from the O, the vacant site, the H or the middle of two H.", "film's_making": "The film is modelled by 7 cubic, periodic and stoichiometric cells of 162 atoms, with no surface and no hydrogen of their own. A learned potential cooled each from a melt, at 10 K/ps from 1,900 to 700 K, at no pressure. 1 more of this film's cells was dropped for beginning to crystallise. r²SCAN relaxed the cells to zero pressure, though a cube keeps a shear stress of about 1 GPa, and aged them: it put a vacancy (neutral, and +2) or a proton at each O, or a hydride beside each metal atom, relaxed, undid that and relaxed again, and kept any form that was over 0.04 eV lower with no O–O or metal–metal bond. A wider search can still find lower ones. A sputtered or ALD film isn't made so, and its structure may differ.", "known_errors": "At 34 sites r²SCAN's search was repeated with twice the effort and another seed. Of their 60 forms, 49 kept their energy within 0.05 eV. Seven came out lower, by up to 0.4 eV (about 30% of r²SCAN's gap), and four higher, by up to 0.75. Forms in five compositions were relaxed again in cells eight times as large, in r²SCAN at the lower cutoff and with no new search. Some bare vacancies then gave their electrons to the band, and fell by 0.4 to 1.5 eV (30% of r²SCAN's gap or more), so the small cell can hold forms that a film wouldn't. They were all three neutral ones whose filled level lay within 0.3 eV of the conduction edge, three of 13 from there to 0.7, and seven of nine at +1 within 0.6, but none of 13 deeper forms. With electrons kept at the defect, 39 levels moved by 0.05 eV (root mean square; 4% of that gap), and 81 formation energies by 0.06, but 20 others, in which more than five atoms move over 0.5 Å, by 0.18 (15%). At the same structures, 16 r²SCAN levels differed in VASP by 0.04 eV, and 40 formation energies by 0.07 (root mean squares; 3 and 5% of the gap). From each method's conduction edge, 29 levels lay on average 0.57 eV higher in r²SCAN than in the RPA with G₀W₀'s edge, and 0.40 higher in HSE06 (19 and 14% of G₀W₀'s gap). DD-PBE0's and HISS's differed from the RPA's by 2 and 5% of it (root mean squares), though their gaps are 17% wider. Where the ionised vacancy barely stays at its site, how far it settles depends on the search. ", "lab_check": "We found no measured thermodynamic level or formation energy of this defect in an amorphous film, so those and their trends with composition are unchecked. In crystalline ZnO, each method makes the vacancy deep, with no stable +1 charge, as is observed. Its filled level's depth there was 32% (1.0 eV) less than its absorption peak's energy in HSE06, which misses our bar of 0.8 eV, and 9 to 11% less in DD-PBE0 and HISS. With no bar set, 53 neutral vacancies' filled levels in amorphous InGaZnO₄ were compared with the mean optical depths of states in two sorts of transistor, which were put down to vacancies only by comparison with DFT. On average HSE06's were 17 and 31% too shallow, DD-PBE0's 36 and 13% too deep, and HISS's within 15%. HSE06's gap of amorphous InGaZnO₄ is 21% under measured ones, and DD-PBE0's and HISS's are 8 to 9% over.", "cell": {"atoms": "In30 Ga6 Zn36 O90", "side_Å": 12.75, "film's_density_g/cm³": 6.14}, "site": "cell 4, site 81 (In2Zn2), an O that was chosen at random, apart from its cell's others", "that_O_in_the_perfect_film": {"its_metals_(and_how_many_O_each_has)": "Zn at 2.02 Å (4 O), In at 2.14 Å (5 O), Zn at 2.24 Å (5 O), In at 2.36 Å (6 O)", "Bader_charge_e": -1.3, "electron's_potential_energy_over_the_mean_at_O_eV": 0.28, "atoms_within_3.5_Å_xyz": "O 0.00 0.00 0.00; Zn -1.53 -0.22 1.30; In 1.06 -1.56 1.03; Zn 1.55 1.52 0.57; In 0.47 0.43 -2.28; Zn -1.28 2.32 -0.01; O 1.71 0.11 2.16; O -1.25 1.60 -1.89; O 1.86 1.80 -1.40; O -0.63 -2.76 1.33; O 1.09 -1.61 -2.56; O 0.37 3.14 0.72; O -2.46 1.64 1.38; O 2.65 -1.92 -0.27; O -1.04 -0.62 3.17; O -3.23 -1.10 0.75"}, "cell's_gap_eV": {"r²SCAN": 1.13, "HSE06": 2.22, "DD-PBE0": 2.97, "HISS": 3.11, "HSE06, relaxed": 2.28}, "calculated_static_permittivity_in_the_correction": 13.6, "charges": [{"charge": "+2", "starting_structures": "28, of which 1 went to another place or bonding", "film's_change": {"furthest_move": "O by 1.08 Å", "move_over_0.5_Å": "1 O and 3 Zn", "bonds_broken": "1 In–O and 2 Zn–O", "bonds_made": "2 Zn–O"}, "atoms_within_3.5_Å_xyz": "O -1.04 0.81 -1.19; In 1.17 -1.73 1.32; O 1.56 0.19 1.99; Zn -1.21 2.23 0.12; Zn 1.80 1.82 0.60; In 0.55 0.60 -2.54; Zn -2.01 -0.35 1.74; O 1.87 1.83 -1.38; O -0.64 -2.71 1.37; O 1.08 -1.52 -2.55; O 2.58 -1.90 -0.20; O 0.41 3.14 0.81; O -2.50 1.58 1.46", "formation_energy_eV": {"r²SCAN": 2.32, "HSE06": 2.54, "DD-PBE0": 3.21, "HISS": 3.58, "HSE06, relaxed": 2.58}, "of_which_the_images'_correction_in_r²SCAN_eV": 0.4}, {"charge": "+1", "starting_structures": "4, of which 4 gave electrons to the conduction band", "no_form": "r²SCAN found none here, and the hybrids weren't tried."}, {"charge": "0", "starting_structures": "34, of which 8 gave electrons to the conduction band", "trapped_electrons": {"of_the_highest_filled_level": "In with 3 O has 24% (and gains 0.78 e), Zn with 3 O has 11% (and gains 0.26 e)", "closest_of_those_metals": "In–Zn at 2.64 Å, against 2.93 in the perfect film"}, "film's_change": {"furthest_move": "In by 0.76 Å", "move_over_0.5_Å": "1 In", "bonds_broken": "1 In–O"}, "atoms_within_3.5_Å_xyz": "In 0.63 -1.13 0.54; Zn -1.68 -0.23 1.44; O 1.64 0.30 1.96; O -1.18 1.49 -1.75; Zn 1.80 1.79 0.60; Zn -1.26 2.32 0.07; In 0.54 0.61 -2.59; O 1.88 1.80 -1.40; O 2.48 -1.83 -0.25; O -0.48 -2.80 1.37; O 1.09 -1.50 -2.58; O 0.39 3.14 0.74; O -2.50 1.63 1.40; O -1.06 -0.63 3.23", "trapped_electrons'_Kohn–Sham_level_eV": {"r²SCAN": -0.43, "HSE06": -0.97, "DD-PBE0": -1.66, "HISS": -1.42, "HSE06, relaxed": -1.04}, "formation_energy_eV": {"r²SCAN": 3.06, "HSE06": 2.82, "DD-PBE0": 2.85, "HISS": 3.18, "HSE06, relaxed": 2.82}}], "level_(+2/0)_from_the_conduction_edge_eV": {"r²SCAN": 0.37, "HSE06": 0.14, "DD-PBE0": -0.18, "HISS": -0.2, "HSE06, relaxed": 0.12}, "stable_charge_at_the_conduction_edge,_before_any_hop": {"r²SCAN": "+2", "HSE06": "+2", "DD-PBE0": "0", "HISS": "0", "HSE06, relaxed": "+2"}, "those_methods_agree_on_it": false, "notes": ["At charge +2, it settled further once its search was pooled with another in this cell.", "At charge 0, r²SCAN's search found a way under 0.2 eV high on which it gives electrons to the conduction band."], "note_on_the_runs": "A run of rough relaxations has up to four, with the time of all and the steps of the longest.", "run_times": ["rough r²SCAN relaxations of a search, in our DFT code, 21 runs (161 to 162 atoms): 69 to 385 s each on 8 vCPUs (AMD EPYC, Intel Xeon).", "relaxations with a learned potential, and not DFT, 2 runs (161 atoms): 5 to 7 s each on one shared H100.", "rough r²SCAN relaxations of a search, in our DFT code, 8 runs (161 to 162 atoms): 184 to 1,377 s each on 4 vCPUs (AMD EPYC, AMD EPYC 9755, Intel Xeon).", "r²SCAN relaxation and single point, in our DFT code, 3 runs (161 to 162 atoms): 145 to 246 s each on 8 vCPUs (AMD EPYC, AMD EPYC 9755).", "single points in HSE06, DD-PBE0, HISS, with the search for lower states, in our DFT code (161 atoms): 41 s on one H100.", "HSE06 relaxation and single point, in our DFT code (161 atoms): 25 s on one H100.", "single points in HSE06, DD-PBE0, HISS, with the search for lower states, in our DFT code, 2 runs (161 to 162 atoms): 37 to 39 s each on one H200.", "HSE06 relaxation and single point, in our DFT code, 2 runs (161 to 162 atoms): 19 s each on one H200.", "the molecule O₂ in each method, in our DFT code (2 atoms): 66 s on one H200.", "r²SCAN force constants by finite differences, in our DFT code (162 atoms): 148 s on 8 vCPUs (AMD EPYC).", "rough r²SCAN relaxations of a search, in our DFT code (162 atoms): 12 s on one H200.", "r²SCAN relaxation and single point, in our DFT code (162 atoms): 12 s on one H200.", "single points in r²SCAN, HSE06, DD-PBE0, HISS, with the search for lower states, in our DFT code (162 atoms): 144 s on one H200.", "single points in HSE06, with the search for lower states, in our DFT code (162 atoms): 42 s on one H200."]}